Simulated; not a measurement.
{"formula": "Mn3O4", "space_group": "Fd-3m", "property": "how the gap and the moments change with volume and pressure", "method": {"name": "a calculation under pressure, starting from the crystal as relaxed in LDA", "program": "our DFT code", "run_in": "LDA", "as_run": ["Our DFT code calculated the response to pressure, in LDA."], "in_general": "The crystal is held at 2% less and more volume, or 1% if its gap is narrow, with its shape and atoms relaxed, in the ground state's own method and magnetic order. The gap is that method's own, and not a hybrid's. No slope counts where the two sides differ widely, as when another band edge or spin state takes over. Our DFT code or VASP gives each cell's forces, stress, moments and levels. Our DFT code relaxes the atoms, and our own scripts do so for VASP, whose stress they correct for its cutoff. They also choose the cells and take differences.", "caveats": ["The ground state's runs didn't search the filling of the open d or f shell, so a state of lower energy, perhaps with a gap, may have been missed."]}, "notes": ["Our DFT code calculated the response to pressure, in LDA."], "values": {"gap's_slope_with_the_logarithm_of_the_volume_in_eV": null, "gap's_slope_with_pressure_in_meV_per_GPa": null, "least_direct_gap's_slope_with_the_logarithm_of_the_volume_in_eV": null, "growth_of_the_moments_for_1%_more_volume_in_%": 0.49, "bulk_modulus_under_hydrostatic_pressure_in_GPa": 228}, "structure": {"origin_choice": 2, "cell": {"a": 8.074}, "sites": [["Mn", "8a", 0.125, 0.125, 0.125], ["Mn", "16d", 0.5, 0.5, 0.5], ["O", "32e", 0.2616, 0.2616, 0.2616]], "relaxed_in": "LDA", "starting_structure": "a measured one from the Crystallography Open Database"}, "notes_on_the_results": {"notes": ["Under pressure: with 2% less and more volume (steps of 0.02 in ln V), and the shape and atoms relaxed, in the same magnetic order, the pressure changes by +4.77 and −4.34 GPa, which is a bulk modulus of 228 GPa.", "The integral of the spin density's size, which is 1.17 μB per atom, changes by −0.96% when squeezed and by +0.99% when stretched, so d ln m/d ln V is 0.49. The net moment changes by −0.002 and +0.012 μB per formula unit."]}, "run_times": {"this_calculation": ["Our DFT code, LDA relaxation in a fixed cell, 3 runs (14 atoms, 9×9×9 k-mesh, spin-polarised, 3 steps): 21 to 62 s each on 16 vCPUs (Intel Xeon), summing to 1.9 min."]}}